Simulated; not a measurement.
{"formula": "CaSn5", "space_group": "P6/mmm", "property": "orbital make-up of the electronic states", "method": {"name": "r²SCAN, with Löwdin's projections of the states", "program": "our DFT code", "known_error": "In our tests on 61 crystals, our DFT code and VASP agreed within 0.05 eV on a centre and 1 point on a share nine times in ten, but another choice of orbitals often changes a share by 10 to 60% of itself, and typically moves a centre by 0.1 eV, or by 0.3 for an early metal's d and 0.7 for a metal's p."}, "notes": ["Our DFT code projects the states on free atoms' orbitals, made orthogonal by Löwdin's method, and our own script averages over energy, so counts and shares are approximate.", "A shell's centre is the mean energy of the middle 80% of its filled states, over all its element's atoms, and its marks are the means around their 10% and 90% points. Its count includes its share of the bonds, so a formally empty shell has one too.", "Energies are from the Fermi level, and states are counted down to −17 eV. A shell may have gaps between its marks, so its centre is a mean and needn't be a level. Weight in a distant band can pull a mark far out, and the centre too.", "Densities of states are of both spins, and are converged to about 5%, except beside narrow peaks and in dips. Those at the Fermi level are averaged over about 0.1 eV, so beside a steep edge they take in its tail.", "The rest of the states lies in shells that aren't named, such as most elements' outer s, or in no orbital, as between the atoms. Most metals' empty p shells aren't projected on, so their neighbours' counts and shares take in part of that weight.", "The empty d shell of Ca is projected on for the shares, and not for the counts.", "The d shell of Ca is wide enough to take in part of the neighbours' states, so its weight at the Fermi level can be too high.", "These states are calculated without spin–orbit coupling, which would split Sn 5p.", "The remaining notes are on the crystal's structure and ground state.", "r²SCAN puts grey tin, the reference for Sn, about 0.1 eV per atom too far below white tin, the metal (against the real difference in Mehl et al., arXiv:2010.07168). So a metal's formation energy can be about 0.1 eV too high for each Sn atom, as our fit to measured intermetallics also finds, with a wide scatter. That changes its energy above the hull only where elemental Sn is a competing phase."], "structure": {"cell": {"a": 5.406, "c": 6.462}, "sites": [["Ca", "1a", 0, 0, 0], ["Sn", "1b", 0, 0, 0.5], ["Sn", "4h", "1/3", "2/3", 0.2655]], "relaxed_in": "r²SCAN", "starting_structure": "a calculated one from the Alexandria database"}, "values": {"filled_shells": {"Sn 5s": {"electrons_per_atom": 1.6, "centre_eV": -6.81, "lower_mark_eV": -10.0, "upper_mark_eV": -2.0}, "Sn 5p": {"electrons_per_atom": 2.6, "centre_eV": -3.07, "lower_mark_eV": -8.0, "upper_mark_eV": -0.6}}, "states_at_the_fermi_level_per_eV_per_atom": 0.44, "mean_states_per_eV_per_atom_in_ranges_from_the_fermi_level": {"−1.5 to 0 eV": 0.49, "−0.3 to 0 eV": 0.46, "0 to 0.3 eV": 0.39, "0 to 1.5 eV": 0.5}, "shares_at_the_fermi_level_percent": {"Sn 5p": 71, "Sn 5s": 14, "Ca 3d": 10, "the rest": 5}, "states_at_the_fermi_level_per_eV_per_atom_of_its_element": {"Ca 3d": 0.27, "Sn 5s": 0.075, "Sn 5p": 0.37}}, "ground_state": {"method": "r²SCAN", "program": "our DFT code", "energy_above_hull_meV_per_atom": 123, "magnetic_order": "none"}, "notes_on_the_results": {"notes": ["Within 1.5 eV of the Fermi level the density of states, per eV and atom and averaged over about 0.1 eV, is highest (0.59) at +1.35 eV. Within 1.5 eV of the Fermi level it is lowest (0.36) at +0.30 eV."]}, "run_times": {"this_property": ["Our DFT code, r²SCAN single point with density of states, 2 runs (6 atoms, 384 k-points, 1,960-point k-mesh for the density of states): 26 s each on 4 vCPUs (AMD EPYC).", "Of these, the runs added for the analysis of the shells (methods run: r²SCAN) used 1.7 vCPU-minutes.", "Of these, the runs added for the analysis of the Fermi level (methods run: r²SCAN) used 1.7 vCPU-minutes.", "A calculation may also rest on runs that weren't added for it."]}}